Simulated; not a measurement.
{"formula": "YPdB4", "space_group": "I4/mmm", "property": "electric field gradients and quadrupole couplings", "method": {"name": "r²SCAN", "program": "our DFT code", "known_error": "In our tests on 74 crystals, 83 quadrupole couplings of various elements lay typically 10% from the measured ones, and within 25% four times in five, though small ones can be far off."}, "notes": ["The gradients are for atoms at rest. Vzz is the tensor's principal value of largest size. A coupling is the size of eQVzz/h, for the isotope's tabulated quadrupole moment Q (Stone, IAEA, INDC(NDS)-0833, 2021). A site's number counts its element's sites in the structure's order.", "The gradient at Pd is what is left of large parts that cancel. In our repeats of gradients over 0.3 × 10²¹ V/m² that passed our other checks, our DFT code's and VASP's sizes differed by over a quarter at 3 of 36 sites of Pd and 12 of 55 of Pt."], "caution": "Some of these results are doubtful; see the notes after them.", "structure": {"cell": {"a": 7.842, "c": 8.589}, "sites": [["Y", "4d", 0, 0.5, 0.25], ["Y", "4e", 0, 0, 0.2981], ["Pd", "8i", 0.2387, 0, 0], ["B", "16l", 0.2357, 0.3928, 0], ["B", "16m", 0.2419, 0.2419, 0.1536]], "relaxed_in": "r²SCAN", "starting_structure": "a guess, made by putting other elements into another crystal's structure, and relaxing or resizing it with learned potentials"}, "values": {"sites": {"Y1": {"Vzz_1e21_V_per_m2": -1.09, "asymmetry": 0.0}, "Y2": {"Vzz_1e21_V_per_m2": -4.47, "asymmetry": 0.0}, "Pd": {"Vzz_1e21_V_per_m2": 3.86, "asymmetry": 0.26, "isotope": "105Pd", "quadrupole_coupling_size_MHz": 61.6, "highest_NQR_line_MHz": 18.2}, "B1": {"Vzz_1e21_V_per_m2": -0.93, "asymmetry": 0.54, "Vzz_axis": "at right angles to c (towards a neighbouring B)", "isotope": "11B", "quadrupole_coupling_size_MHz": 0.909, "highest_NQR_line_MHz": 0.476}, "B2": {"Vzz_1e21_V_per_m2": -1.28, "asymmetry": 0.49, "Vzz_axis": "at 17° to its shortest bond (to B)", "isotope": "11B", "quadrupole_coupling_size_MHz": 1.26, "highest_NQR_line_MHz": 0.656}}}, "ground_state": {"method": "r²SCAN", "program": "our DFT code", "energy_above_hull_meV_per_atom": 34, "magnetic_order": "none"}, "notes_on_the_results": {"notes": ["By Löwdin's projections, B1's p orbital along the axis of Vzz holds 0.91 electrons, and the two across it 0.84 each on average; B2's p orbital along the axis of Vzz holds 0.90 electrons, and the two across it 0.85 each on average. These counts move charge from anions to cations, so they compare only between sites with like neighbours, and to about 0.03 electron. In our tests an imbalance of under 0.2 electron followed the gradient poorly.", "At Y1, Y2 and Pd, a coarser mesh of k-points may change the gradient by up to a quarter, or by 0.04 × 10²¹ V/m² where it is small."]}, "run_times": {"this_property": ["Our DFT code, r²SCAN single point with electric field gradients, 2 runs (24 atoms): 8 s (7×7×7 k-mesh) and 15 s (9×9×9 k-mesh) on 16 vCPUs (AMD EPYC).", "Our DFT code, r²SCAN single point (24 atoms, 7×7×7 k-mesh): 10 s on 16 vCPUs (AMD EPYC).", "Together these used 8.8 vCPU-minutes."]}}